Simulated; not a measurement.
{"formula": "CsP4N7", "space_group": "Pnma", "property": "large polarons", "method": {"name": "r²SCAN, by Fröhlich's model and Feynman's solution of it, from the band masses, the Born charges and the vibrations at Γ", "program": "dft", "known_error": "In our tests on six simple semiconductors and halides, the electrons' coupling lay within 20% of the value that follows from measurements in five (listed by Devreese, arXiv:cond-mat/0004497) and was half of it in CuCl (whose measured phonon we took from memory), and holes, edges of d or f bands and compounds of Pb, Bi or Po weren't tested."}, "notes": ["Masses are in electron masses, at the polar phonons' energy from each band edge, and α is the Fröhlich coupling. The model leaves out short-range forces, which can trap a carrier whatever its α.", "Here k is in the reciprocal vectors of the cell that is given.", "The remaining notes are on the crystal's structure and ground state.", "The gap in r²SCAN is typically 20 to 30% too narrow, by our tests."], "caution": "The crystal's structure or ground state is in some doubt; see the notes after the results.", "structure": {"cell": {"a": 10.002, "b": 12.46, "c": 4.727}, "sites": [["Cs", "4c", 0.1441, 0.25, 0.222], ["P", "8d", 0.0886, 0.6292, 0.2169], ["P", "8d", 0.1573, 0.5005, 0.7252], ["N", "4c", 0.379, 0.25, 0.7951], ["N", "8d", 0.0577, 0.0959, 0.6805], ["N", "8d", 0.1169, 0.6049, 0.8908], ["N", "8d", 0.2019, 0.5456, 0.3914]], "relaxed_in": "r²SCAN", "starting_structure": "a calculated one from the Materials Project"}, "values": {"electron_frohlich_coupling": 1.54, "electron_polaron_binding_meV": 157, "electron_polaron_mass_m_e": 1.4, "hole_frohlich_coupling": 2.51, "hole_polaron_binding_meV": 257, "hole_polaron_mass_m_e": 4.1, "mean_longitudinal_polar_phonon_meV": 99}, "ground_state": {"method": "r²SCAN", "program": "dft", "energy_above_hull_meV_per_atom": 0, "magnetic_order": "none"}, "notes_on_the_results": {"notes": ["ε∞ is 4.10 and ε₀ is 8.30, and 1/ε∞ − 1/ε₀, as a mean over directions, is 0.124. The longitudinal polar modes that screen most lie between 62 and 168 meV.", "Electrons, at a point near k = (0, 0, 0.33): the conductivity mass is 0.98, and α uses ⟨√m⟩² = 1.0. Summed over the polar modes, α is 1.54, and with a mean phonon of 99 meV the length √(ħ/2mω) is 6.1 Å. The polaron is bound by 157 meV, and its mass is 1.4. With the band's anisotropy, the coupling adds to the polaron's mass, to first order, as α = 1.84 would in a round band. By direction and band, the masses run from about 0.51 to 3.7 or more, so one mass stands for them only roughly.", "Holes, at the zone-boundary point k = (0.5, 0, 0.5): the conductivity mass is 1.9, and α uses ⟨√m⟩² = 2.7, over 2 bands. Summed over the polar modes, α is 2.51, and with a mean phonon of 99 meV the length √(ħ/2mω) is 3.8 Å. The polaron is bound by 257 meV, and its mass is 4.1. With the band's anisotropy, the coupling adds to the polaron's mass, to first order, as α = 3.75 would in a round band. The bands' mixing, which is left out, would make the polaron heavier. By direction and band, the masses run from about 0.69 to 28 or more, so one mass stands for them only roughly. So heavy a carrier, with so short a length, may really be a small polaron, which this model doesn't describe.", "Each band within 0.12 eV of an edge is calculated out to 0.4 Å⁻¹ from it, and interpolated smoothly between the calculated directions. The conductivity mass is from the carriers' mean squared speed in those bands, by Boltzmann's weights. Their kT is set to two fifths of the phonons' energy, so that a parabolic band's current would be carried at that energy.", "For the coupling and the range of masses, a band is taken as a parabola in each direction, which understates α and the polaron's mass where it flattens further out. Where it doesn't reach the phonons' energy, the parabola is fitted where it comes nearest to that, and is rough. In the coupling, a split-off band counts by its Boltzmann factor at 300 K, or is left out if it's over 0.04 eV away and flat in some direction. A polaron's mass is the conductivity mass times the factor that Feynman's whole solution gives for the ellipsoid that best fits its band.", "The remaining notes are on the crystal's structure and ground state.", "Learned potentials relaxed some other structures of this formula and put them higher, and DFT didn't calculate them, so one may still be lower."]}, "run_times": {"this_property": ["r²SCAN DFPT Γ-point phonons, permittivity and Born charges with their ground state (48 atoms, 16 k-points, further k-points of its own for the field's response): 6.0 min on 4 vCPUs (Intel Xeon 6975P-C).", "r²SCAN single point with band energies, 2 runs (48 atoms, 16 k-points): 41 s (bands at 56 k-points) and 44 s (bands at 105 k-points) on 16 vCPUs (Intel Xeon).", "r²SCAN single point with band energies (48 atoms, 16 k-points, bands at 169 k-points): 61 s on 16 vCPUs (Intel Xeon).", "Together these used 63 vCPU-minutes."]}}